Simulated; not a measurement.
{"formula": "CaGe2O5", "space_group": "P-1", "property": "surface energy and band edges", "of": {"face": "(0 1 0)", "termination": "O, with CaGeO at 0.20 Å beneath it as cut"}, "method": {"name": "r²SCAN on a slab, with HSE06 for the band edges that are marked so", "program": "dft", "known_error": "In our tests on ten faces, ionisation energies were on average 0.4 eV off in HSE06 and 0.8 in r²SCAN, and up to 1.1 and 1.7 too low (MgO), and seven faces' affinities 0.3 and 0.4 eV off on average, and up to 0.9 and 1.2; the surface energy is untested."}, "notes": ["The band edges are the crystal's own, and leave out the face's states in the gap.", "The cut breaks 11.0 Ca–O (2.37 to 2.52 Å) and 5.5 Ge–O (1.75 Å) bonds per nm², for the two new faces together.", "The slab is bare and stoichiometric. A learned potential (PET-OMat) chose its cut and starting positions, from which r²SCAN relaxed it, with its middle held. A reconstruction may have been missed.", "The remaining notes are on the crystal's structure and ground state.", "The gap in r²SCAN is typically 20 to 30% too narrow, by our tests."], "caution": "Some of these results are doubtful; see the notes after them.", "values": {"surface_energy_J_per_m2": 1.59, "ionisation_energy_eV": 6.97, "electron_affinity_eV": 3.5, "ionisation_energy_hse06_eV": 7.84, "electron_affinity_hse06_eV": 3.22, "gap_at_face_eV": 1.94, "filled_surface_states_above_valence_top_eV": 1.53, "tensile_surface_stress_averaged_over_directions_N_per_m": -1.9, "outer_atoms_move_out_from_slab_middle_A": {"O": 0.02}}, "structure": {"cell": {"a": 5.423, "b": 5.535, "c": 6.882, "alpha": 105.18, "beta": 101.94, "gamma": 106.74}, "sites": [["Ca", "2i", 0.3388, 0.6808, 0.2307], ["Ge", "1a", 0, 0, 0], ["Ge", "1b", 0, 0, 0.5], ["Ge", "2i", 0.3113, 0.6807, 0.742], ["O", "2i", 0.068, 0.9298, 0.2459], ["O", "2i", 0.0786, 0.685, 0.8848], ["O", "2i", 0.2597, 0.3571, 0.5811], ["O", "2i", 0.3, 0.8868, 0.5889], ["O", "2i", 0.3778, 0.2345, 0.0655]], "relaxed_in": "r²SCAN", "starting_structure": "a measured one from the Crystallography Open Database", "slab": {"atoms": 80, "thickness_A": 24.9, "surface_cell": {"a": 5.42, "b": 6.88, "gamma": 78.1}}}, "ground_state": {"method": "r²SCAN", "program": "dft", "energy_above_hull_meV_per_atom": 0, "magnetic_order": "none"}, "notes_on_the_results": {"notes": ["Relaxing forms new Ge–O bonds of 1.87 Å in place of severed ones.", "Those states suggest that broken Ge–O bonds are left dangling, and a face that rebonds can have a far lower energy and other band edges."]}, "run_times": {"this_property": ["The learned potential PET-OMat, first guess at the structure, which DFT may not use (16 atoms): 10 s on 4 vCPUs (Intel Xeon).", "The learned potential PET-OMat, screening and relaxations of candidate slabs, 3 runs (at most 128 atoms): from 1.9 min (1 face) to 10 min (18 faces) on 16 vCPUs, summing to 16 min.", "r²SCAN relaxation in a fixed cell, 6 runs (cell with vacuum): from 46 s (48 atoms, 9 k-points, 5 steps) to 2.5 min (96 atoms, 6 k-points, 6 steps) on 16 vCPUs (AMD EPYC), summing to 9.3 min.", "r²SCAN single point, 9 runs (cell with vacuum): from 8 s (48 atoms, 6 k-points) to 45 s (80 atoms, 12 k-points) on 16 vCPUs (AMD EPYC), summing to 3.3 min.", "r²SCAN single point, 3 runs (16 atoms): from 5 s to 6 s (both of those: 60 k-points) on 4 vCPUs (AMD EPYC), summing to 17 s.", "r²SCAN single point with band energies, 3 runs (cell with vacuum): from 99 s (80 atoms, 12 k-points, bands at 29 k-points) to 4.0 min (96 atoms, 9 k-points, bands at 20 k-points) on 16 vCPUs (AMD EPYC), summing to 8.4 min.", "r²SCAN single point with band energies, 2 runs (16 atoms, bands at 1 k-point): 4 s (36 k-points) and 5 s (48 k-points) on 4 vCPUs (AMD EPYC).", "HSE06 single point with band energies (16 atoms, 36 k-points, bands at 1 k-point): 53 s on 16 vCPUs (AMD EPYC).", "HSE06 single point, 3 runs (cell with vacuum): from 4.0 min (48 atoms, 6 k-points) to 46 min (64 atoms, 4 k-points) on 16 vCPUs (AMD EPYC), summing to 54 min.", "Together these used 25 vCPU-hours.", "These runs were for 3 cuts of its faces together."]}}